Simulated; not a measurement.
{"formula": "Cs2Sn3Cl8", "space_group": "C2/m", "property": "electric field gradients and quadrupole couplings", "method": {"name": "r²SCAN+rVV10", "program": "dft", "known_error": "In our tests on 74 crystals, 83 quadrupole couplings of various elements lay typically 10% from the measured ones, and within 25% four times in five, though small ones can be far off."}, "notes": ["The gradients are for atoms at rest. Vzz is the tensor's principal value of largest size. A coupling is the size of eQVzz/h, for the isotope's tabulated quadrupole moment Q (Stone, IAEA, INDC(NDS)-0833, 2021). A site's number counts its element's sites in the structure's order.", "Spin–orbit coupling is left out, which can move the gradients at and beside Sn. In our tests it moved some heavy elements' by next to nothing, and Bi's in Bi₂Se₃ by over half.", "The remaining notes are on the crystal's structure and ground state.", "The gap of a halide in r²SCAN+rVV10 is typically 25 to 35% too narrow, by our tests."], "caution": "Some of these results are doubtful; see the notes after them.", "values": {"sites": {"Cs": {"Vzz_1e21_V_per_m2": 5.01, "asymmetry": 0.46, "isotope": "133Cs", "quadrupole_coupling_size_MHz": 0.416, "highest_NQR_line_MHz": 0.087}, "Sn1": {"Vzz_1e21_V_per_m2": -2.25, "asymmetry": 0.75}, "Sn2": {"Vzz_1e21_V_per_m2": 7.1, "asymmetry": 0.85}, "Cl1": {"Vzz_1e21_V_per_m2": 2.93, "asymmetry": 0.44, "Vzz_axis": "towards a neighbouring Sn", "isotope": "35Cl", "quadrupole_coupling_size_MHz": 5.78, "highest_NQR_line_MHz": 2.98}, "Cl2": {"Vzz_1e21_V_per_m2": -10.2, "asymmetry": 0.49, "Vzz_axis": "at 90° to its shortest bond (to Sn)", "isotope": "35Cl", "quadrupole_coupling_size_MHz": 20.1, "highest_NQR_line_MHz": 10.4}, "Cl3": {"Vzz_1e21_V_per_m2": -5.87, "asymmetry": 0.56, "Vzz_axis": "at 88° to its shortest bond (to Sn)", "isotope": "35Cl", "quadrupole_coupling_size_MHz": 11.6, "highest_NQR_line_MHz": 6.09}}}, "structure": {"cell": {"a": 16.086, "b": 7.507, "c": 7.803, "beta": 108.59}, "sites": [["Cs", "4i", 0.2672, 0, 0.7961], ["Sn", "2a", 0, 0, 0], ["Sn", "4h", 0, 0.2318, 0.5], ["Cl", "4i", 0.1293, 0, 0.3494], ["Cl", "4i", 0.3993, 0, 0.5358], ["Cl", "8j", 0.0964, 0.2514, 0.8649]], "relaxed_in": "r²SCAN+rVV10", "starting_structure": "a calculated one from the Alexandria database"}, "ground_state": {"method": "r²SCAN+rVV10", "program": "dft", "energy_above_hull_meV_per_atom": 85, "magnetic_order": "none"}, "notes_on_the_results": {"notes": ["By Löwdin's projections, Cl1's p orbital along the axis of Vzz holds 1.77 electrons, and the two across it 1.86 each on average; Cl2's p orbital along the axis of Vzz holds 1.93 electrons, and the two across it 1.73 each on average; Cl3's p orbital along the axis of Vzz holds 1.90 electrons, and the two across it 1.77 each on average. These counts move charge from anions to cations, so they compare only between sites with like neighbours, and to about 0.03 electron. In our tests such counts followed large changes of a gradient, but not always those of about 10%.", "Where the asymmetry is near 1, Vzz's sign and axis say little.", "The remaining notes are on the crystal's structure and ground state.", "The crystal's relaxation moved far from the starting structure."]}, "run_times": {"this_property": ["r²SCAN+rVV10 single point with electric field gradients (13 atoms, 96 k-points): 16 s on 16 vCPUs (Intel Xeon).", "r²SCAN+rVV10 single point (13 atoms, 96 k-points): 10 s on 16 vCPUs (Intel Xeon).", "Together these used 6.9 vCPU-minutes."]}}